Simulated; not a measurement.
{"formula": "HfZr2Pt9", "space_group": "P4/mmm", "property": "plasma frequency and Fermi velocity", "method": {"name": "r²SCAN", "program": "The DFT code and BoltzTraP2 26.3.1", "known_error": "In our tests on 28 metals, its plasma frequencies missed the measured ones by 13% in the median and were mostly too high, most of all in the magnets Fe and FeSn, at 1.7 and 2.6 times the measured."}, "notes": ["BoltzTraP2 interpolated the bands from 270 irreducible k-points. The sums over the Fermi surface are at 300 K, without spin–orbit coupling. The plasma frequency is Drude's, unscreened. All electrons are taken to have one mean free path λ, which isn't calculated. Correlations that make electrons heavier are left out."], "values": {"plasma_frequency_eV": 2.23, "rms_fermi_velocity_1e5_m_per_s": 6.26, "resistivity_times_mean_free_path_1e-16_ohm_m2": 74.4, "lowest_plasma_frequency_eV": 2.17, "highest_plasma_frequency_eV": 2.26, "resistivity_times_mean_free_path_along_best_axis_1e-16_ohm_m2": 73.3, "resistivity_times_mean_free_path_along_worst_axis_1e-16_ohm_m2": 75.0}, "structure": {"cell": {"a": 4.017, "c": 12.051}, "sites": [["Hf", "1a", 0, 0, 0], ["Zr", "2g", 0, 0, 0.3331], ["Pt", "1c", 0.5, 0.5, 0], ["Pt", "2e", 0, 0.5, 0.5], ["Pt", "2h", 0.5, 0.5, 0.3328], ["Pt", "4i", 0, 0.5, 0.1657]], "relaxed_in": "r²SCAN", "starting_structure": "a calculated one from the Alexandria database"}, "ground_state": {"method": "r²SCAN", "program": "dft", "energy_above_hull_meV_per_atom": 11, "magnetic_order": "none"}, "notes_on_the_results": {"notes": ["The plasma frequency is 2.26 eV in the ab plane and 2.17 along c, with a root mean square of 2.23. On their own k-mesh, these sums have 0.079 states per eV and atom at the Fermi level.", "The resistivity times λ is 75.0 × 10⁻¹⁶ Ω m² in the ab plane and 73.3 along c, with a harmonic mean of 74.4."]}, "run_times": {"this_property": ["r²SCAN single point with band energies (12 atoms, 256 k-points, bands at 50 k-points): 27 s on 4 vCPUs (AMD EPYC).", "r²SCAN single point with band energies, 4 runs (12 atoms, 256 k-points): from 13 s (bands at 115 k-points) to 28 s (bands at 320 k-points) on 16 vCPUs (AMD EPYC), summing to 77 s.", "BoltzTraP2, band interpolation and Boltzmann transport, 3 runs (12 atoms, 6 bands): from 5 s (50 irreducible k-points) to 9 s (270 irreducible k-points) on 4 vCPUs (AMD EPYC), summing to 22 s.", "Together these used 24 vCPU-minutes."]}}